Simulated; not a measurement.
{"title": "A matched pair for the selective deposition of Co: CoCp₂, with SiMe₂(NMe₂)₂ as the inhibitor, on Cu(111) and on SiO₂", "precursor": "CoCp₂ [bis(cyclopentadienyl)cobalt]", "inhibitor": "SiMe₂(NMe₂)₂ [bis(dimethylamino)dimethylsilane]", "co-reactant": "H₂ [hydrogen]", "series": ["Selective deposition: each precursor, after SiMe₂(NMe₂)₂ [bis(dimethylamino)dimethylsilane], on two surfaces. The first is bare Cu(111), and the second is amorphous SiO₂ with 4.1 OH per nm²", "Selective deposition: CoCp₂ [bis(cyclopentadienyl)cobalt], after each inhibitor, on two surfaces. The first is bare Cu(111), and the second is amorphous SiO₂ with 4.1 OH per nm²"], "method": "Plane-wave PAW DFT, on periodic slabs. Learned potentials quenched any glass and proposed the poses and paths, and r²SCAN+rVV10 refined the lowest, so it gives the structures, bond lengths and charges. The other functionals' energies are single points on those structures, with hybrids only where the slab has a gap. A lower pose or path may exist, and only a few sorts of first reaction were searched. On a layer those were up to three sorts at what is left of the surface, and one attack on the inhibitor.", "known_errors": "Such calculations failed our test of whether they predict a measured selectivity. A kinetic rule, which we fixed beforehand, turned their energies into a call of growth on one surface, on the other, or with no selectivity. It was right for 22 of 50 published cases (44%), where always saying “no selectivity” is right for 25. Of the 25 selective cases it got 6 and had 3 backwards, and it called 9 of the other 25 selective. Where all the functionals agreed it was right for 19 of 38. On 24 further cases it got 11, as does that same guess. This tests the slabs, the energies and that rule together, and says nothing of any one energy's accuracy. The simpler comparisons of rates that are given here weren't tested themselves, and neither they nor the methods' agreement should be read as a forecast of whether or where a film grows. Each surface is one small, ideal patch, which is taken to stay as it is. A rate is that of the most reactive site that was found, however scarce, so a face with few such sites can seem as reactive as one with many. Steps, grain boundaries, dirt, later reactions, the precursor's decomposition in the gas and the growth of nuclei are left out, so a ratio of first steps' rates isn't a film's selectivity. This method's transition states missed our check against measurements: r²SCAN+rVV10 put 18 of 19, mostly of small molecules on silicon and metals, lower against the gas than experiments do, and was off by 0.38 eV on average (76% of their mean size, or 3.7 decades in a rate at 250 °C), and rev-vdW-DF2 by 0.30 eV (59%). A second check judged r²SCAN+rVV10's mean errors by pass marks that we fixed beforehand. Its measurements are mostly of small molecules, and its desorptions mostly of weakly bound ones, near 200 K. The 55 free-energy barriers to desorption from metals were 22% off, mostly too high, which passes, but is no better than guessing one value for all (rev-vdW-DF2 was 30% off, mostly too low, and misses). Without Au and Ag r²SCAN+rVV10's error is 32%, which would miss. The 31 on bare oxides and graphite were 18% off, which passes (rev-vdW-DF2 was 29% off, and misses). The 20 prefactors of desorption were 1.5 decades off, mostly too high, which only just passes, but is no better than guessing one value for all. The 16 free-energy barriers to a first reaction on metals were 26% off, mostly too low, which misses (rev-vdW-DF2 was 26% off, mostly too low, and misses). The 14 free-energy barriers to a layer's decomposition on metals were 51% off, mostly too high, which misses, and is no better than guessing one value for all (rev-vdW-DF2 was 50% off, and misses). The worst was four times too high, in a perfect layer that left its fragments no free site, and 3 more layers gave no value. The 10 chances that a precursor reacts at a collision were 4.2 decades off, too high in 8, which misses, and is no better than guessing one value for all (rev-vdW-DF2 was 4.0 decades off, too high in 8, and misses). About half of those references are our estimates from the dose that saturates a face, whereas the calculation is for its best site. The 12 chances that H₂ or CH₄ reacts at a collision with a metal were 1.6 decades off, too high in 12, which passes (rev-vdW-DF2 was 1.0 decades off, too high in 10, and passes). The 43 full layers' densities were 27% off, which misses. On metals the outcome was right for 42 of 43 molecules that react on heating, and 18 of 27 that leave whole, which misses. Another 5 of its slowest cases hadn't ended. No rate was checked for a precursor of Mo, Ru or Hf, on a native oxide, or for any precursor on a layer. The SiO₂ slab isn't in its lowest form. The values here count from the slab as it was prepared, unless they say otherwise.", "definitions": "Energies are electronic ones, in eV, with no zero-point term. A binding energy, a top and a reaction energy count from the surface and the molecule apart, and are negative where they lie lower. A reaction's top is its highest saddle, or what stands in for one, and its products may lie higher still. Its barrier is that top above the whole molecule's bound state, as it's given. No barrier was searched between that state and the gas or a path's start, so the desorption barrier is taken as the binding's size. A reaction's values are those of the site where its path was followed, and its product may lie lower at another. A table of the fastest reaction's rates takes each method's own fastest at each temperature. But on a layer each reaction's way in from the gas was followed too, and gives the top where it's the harder step. A layer's loss counts from the intact layer, with any co-reactant apart. It's that of one of the better-held molecules, so a weaker one may go sooner, and the last ones later. A method that has no value for it is given r²SCAN+rVV10's in the fates. Those and the uptakes are a freshly dosed layer's, before any co-reactant. A star marks what is bound to the surface, and ·H a molecule or ligand that has taken up a hydrogen.", "rates": {"about": "Rates are by transition-state theory, from each named method's energies on r²SCAN+rVV10's structures, with a value for each temperature. The spread is the range of the methods' logarithms. rev-vdW-DF2 and optB88-vdW are close kin, so their agreement shows little. Gases are ideal, with their translation, rigid rotation, symmetry number and spin. Calculated vibrations are r²SCAN+rVV10's harmonic ones, of the whole molecule and of the surface's light atoms that it engages. A small imaginary one counts as real, and any under 50 cm⁻¹ is raised to that. Estimated vibrations come from a rule of ours, which turns a gas's rigid motions into soft vibrations and is fitted to calculated ones, so their prefactors are only typical ones. On 919 calculated states, most of them outside that fit, it misses the free energy's thermal part by 12% on average (about 13-fold in a rate at 280 °C), and by far more with bulky ligands, so it's shifted to match a like calculated state where there is one. For a bulky precursor that is bonded or reacting on an insulator's layer, that shift instead comes from fits of ours to how tightly its structure is held, made on about 4,000 calculated states. With each face left out in turn, they miss those states' thermal part by 5% on average (about threefold in a rate at 250 °C). They're less sure in the most crowded states, and at a top that is no saddle. Every site is taken to cover 0.2 nm², to match the calculated one, to ignore its neighbours and to trap each molecule that strikes it while it's empty. Desorption follows from that by detailed balance. “At once” marks a constant over kT/h, about 10¹³ s⁻¹, where this theory fails and no spread is given. A reaction's rate is how fast an unreacted site is converted for good, if that were its only reaction. A product can fall back until its by-product leaves, or until a further step uses it up, which is assumed to take a second. Only the time that a site spends unreacted is counted, so a rate can exceed that step's. A layer's group that leaves as a molecule counts as lost only once it's in the gas. An H atom that splits off an arriving molecule on a metal is assumed not to return. The rate includes the wait for a molecule, so it can't exceed the collisions, and methods that all reach that limit may still differ on the barrier. Tunnelling, other conformers and a weakly bound molecule's free gliding are left out, so the spread isn't the whole error. These are single steps on an ideal face, and not rates of growth.", "celsius": [150, 250, 350], "pressures_Pa": {"precursor": 10, "inhibitor": 100, "co-reactant": 100}}, "surfaces": {"Cu(111)": {"is": "bare Cu(111)", "work_function_eV": {"r²SCAN+rVV10": 4.93}}, "SiO₂": {"is": "amorphous SiO₂ with 4.1 OH per nm²", "note": "This is one patch of 1.5 nm² of one glass, whose sites differ from each other and from other patches'. It has strained small rings, and hollows about 5 Å deep.", "slab's_band_edges_from_the_vacuum_eV": {"r²SCAN+rVV10": {"highest_filled": -8.15, "lowest_empty": -1.93}, "HSE06-D3(BJ)": {"highest_filled": -9.09, "lowest_empty": -1.75}}}}, "precursor_on_the_clean_surfaces": {"Cu(111)": {"cell": "0.88 nm², 64 atoms before the gas, 4×4 k-points and 510 eV", "whole_molecule": {"shortest_distances_Å": {"its C to the face's Cu": 2.84}, "bader_charge_of_the_bound_molecule_e": 0.29, "binding_energy_eV": {"r²SCAN+rVV10": -1.14, "rev-vdW-DF2": -1.07, "optB88-vdW": -1.14, "spread": "0.07 eV (6%)"}, "vibrations": "calculated", "desorption": {"log10_prefactor_per_second_at_250_C": 17.0, "log10_rate_constant_per_second": {"r²SCAN+rVV10": [4.9, 7.2, 8.8], "rev-vdW-DF2": [5.7, 7.9, 9.3], "optB88-vdW": [4.9, 7.2, 8.8], "spread": [0.8, 0.7, 0.5]}}}, "fastest_reaction_by_r²SCAN+rVV10_at_250_C": {"equation": "CoCp₂ → C₁₀H₉Co* + H*, by C–H scission", "doubts": ["Some of these results are doubtful; see the notes after them."], "sort": "scission of one of its C–H bonds", "lengths_at_its_top_Å": {"C–H, parting": 1.6}, "bader_charge_of_the_gas's_atoms_at_its_end_e": -0.29, "reaction_energy_eV": {"r²SCAN+rVV10": -1.13, "rev-vdW-DF2": -0.85, "optB88-vdW": -0.84, "spread": "0.29 eV (26%)"}, "vibrations": "calculated", "log10_prefactor_per_second_at_250_C": 11.8, "notes_on_the_results": {"doubts": ["By r²SCAN+rVV10 at 250 °C its H could return within a second, so its rate holds only if that H is carried off.", "Its reaction energy is that of a lower form of the product, to which no way was calculated."]}}, "other_reactions": [{"equation": "CoCp₂ → Co(C₅H₅)* + C₅H₅*", "doubts": ["Some of these results are doubtful; see the notes after them."], "r²SCAN+rVV10": {"reaction_energy_eV": -1.71}, "notes_on_the_results": {"doubts": ["Its saddle is DFT's version of a proposed path's top, and wasn't joined to the reactants and the product, so a higher one may lie on the way.", "On its path the molecule comes near its periodic image, so the values include that contact."]}}, {"equation": "CoCp₂ → CoC₅H₅* + C₅H₅*", "no_result": "DFT followed it, but its top, its product or its rate was unsound, so its values are left out. As calculated it wasn't clearly faster than those that are given, though it might be."}]}}, "inhibitor_on_the_clean_surfaces": {"Cu(111)": {"cell": "0.88 nm², 64 atoms before the gas, 4×4 k-points and 510 eV", "whole_molecule": {"shortest_distances_Å": {"its N to the face's Cu": 2.35}, "its_most_stretched_bond": "Si–N, by 3%", "bader_charge_of_the_bound_molecule_e": 0.01, "binding_energy_eV": {"r²SCAN+rVV10": -1.16, "rev-vdW-DF2": -0.77, "optB88-vdW": -0.94, "spread": "0.39 eV (34%)"}, "vibrations": "calculated", "desorption": {"log10_prefactor_per_second_at_250_C": 19.7, "log10_rate_constant_per_second": {"r²SCAN+rVV10": [6.9, 9.4, 11.0], "rev-vdW-DF2": [11.5, "at once", "at once"], "optB88-vdW": [9.5, 11.5, 12.8], "spread": [4.6, null, null]}}}, "fastest_reaction_by_r²SCAN+rVV10_at_250_C": {"equation": "SiMe₂(NMe₂)₂ → C₆H₁₇N₂Si* + H*, by C–H scission", "doubts": ["Some of these results are doubtful; see the notes after them."], "sort": "scission of one of its C–H bonds", "lengths_at_its_top_Å": {"C–H, parting": 1.96}, "bader_charge_of_the_gas's_atoms_at_its_end_e": -0.38, "reaction_energy_eV": {"r²SCAN+rVV10": -0.47, "rev-vdW-DF2": -0.07, "optB88-vdW": -0.18, "spread": "0.40 eV (85%)"}, "vibrations": "calculated", "log10_prefactor_per_second_at_250_C": 14.9, "notes_on_the_results": {"doubts": ["By r²SCAN+rVV10 at 250 °C its H could return within a second, so its rate holds only if that H is carried off.", "Its reaction energy is that of a lower form of the product, to which no way was calculated."]}}, "other_reactions": [{"equation": "SiMe₂(NMe₂)₂ → SiMe₂(NMe₂)* + NMe₂*", "doubts": ["Some of these results are doubtful; see the notes after them."], "r²SCAN+rVV10": {"reaction_energy_eV": -0.65}, "notes_on_the_results": {"doubts": ["At 250 °C its product mostly falls back.", "Another proposed path, which might be lower, came to nothing in DFT.", "On its path the molecule comes near its periodic image, so the values include that contact.", "Its reaction energy is that of a lower form of the product, to which no way was calculated."]}}]}, "SiO₂": {"cell": "1.45 nm², 101 atoms before the gas, 1×1 k-points and 540 eV", "whole_molecule": {"shortest_distances_Å": {"its N to the face's H": 1.6}, "bader_charge_of_the_bound_molecule_e": 0.17, "binding_energy_eV": {"r²SCAN+rVV10": -1.3, "rev-vdW-DF2": -1.23, "optB88-vdW": -1.45, "HSE06-D3(BJ)": -1.28, "ωB97M-V": -1.21, "spread": "0.24 eV (18%)"}, "vibrations": "calculated", "desorption": {"log10_prefactor_per_second_at_250_C": 20.2, "log10_rate_constant_per_second": {"r²SCAN+rVV10": [5.7, 8.5, 10.3], "rev-vdW-DF2": [6.5, 9.1, 10.9], "optB88-vdW": [3.9, 7.0, 9.1], "HSE06-D3(BJ)": [5.9, 8.6, 10.4], "ωB97M-V": [6.7, 9.3, 11.0], "spread": [2.8, 2.3, 1.9]}}}, "fastest_reaction_by_r²SCAN+rVV10_at_250_C": {"equation": "O–H* + SiMe₂(NMe₂)₂ → O–SiMe₂(NMe₂)* + HNMe₂", "sort": "exchange of its NMe₂ with the face's O–H", "lengths_at_its_top_Å": {"O–H, parting": 1.95, "H–N, forming": 1.02, "Si–O, forming": 2.2}, "desorption_barrier_of_the_by_product_eV": {"r²SCAN+rVV10": 0.41, "rev-vdW-DF2": 0.37, "HSE06-D3(BJ)": 0.41, "ωB97M-V": 0.45}, "vibrations": "calculated", "log10_prefactor_per_second_at_250_C": 11.3}}}, "inhibitor_layers": {"Cu(111)": {"form": "a layer of SiC₆H₁₇N₂ from SiMe₂(NMe₂)₂, held by C–Cu bonds (SiMe₂(NMe₂)₂ → SiC₆H₁₇N₂* + ½ H₂)", "molecules_in_the_cell": 3, "molecules_per_nm2": 2.0, "height_Å": 6.1, "bonds_to_the_face": {"C–Cu": {"for_each_molecule": 1.7, "mean_Å": 2.16}, "N–Cu": {"for_each_molecule": 0.7, "mean_Å": 2.19}}, "share_of_the_face_hidden_from_above": 0.95, "widest_opening_from_above_Å": 1.1, "widest_opening_with_one_missing_Å": 5.5, "energy_of_adding_the_first_eV": {"r²SCAN+rVV10": -0.42, "rev-vdW-DF2": 0.03, "optB88-vdW": -0.05, "spread": "0.45 eV (107%)"}, "notes_on_the_results": {"doubts": ["By r²SCAN+rVV10 this form wouldn't be taken up in 100 s at 100 Pa and then stay for a second, between 100 and 300 °C, so the layer may not form.", "At 200 °C, with the inhibitor at 100 Pa and what it gives off at 0.1 Pa, this layer's free energy is about 1.4 eV a cell above that of the clean face, by r²SCAN+rVV10 and a lone molecule's thermal terms. So it would fill only with more of the inhibitor, or less of that gas."]}}, "SiO₂": {"form": "a layer of SiC₄H₁₂N from SiMe₂(NMe₂)₂, held by Si–O bonds, in place of some of the face's H (SiMe₂(NMe₂)₂ + H* → SiC₄H₁₂N* + C₂H₇N)", "molecules_in_the_cell": 3, "molecules_per_nm2": 2.1, "height_Å": 3.8, "bonds_to_the_face": {"Si–O": {"for_each_molecule": 1.0, "mean_Å": 1.68}}, "share_of_the_face_hidden_from_above": 0.74, "widest_opening_from_above_Å": 4.0, "widest_opening_with_one_missing_Å": 6.1, "face's_protons_left_in_the_cell": {"O–H": 3}, "energy_of_adding_the_first_eV": {"r²SCAN+rVV10": -1.47, "rev-vdW-DF2": -1.4, "optB88-vdW": -1.56, "HSE06-D3(BJ)": -1.49, "ωB97M-V": -1.41, "spread": "0.16 eV (11%)"}, "loss_by_heat": {"equation": "C₄H₁₂NOSi* + H* → C₄H₁₃NOSi", "doubts": ["Some of these results are doubtful; see the notes after them."], "reaction_energy_with_the_by_product_in_the_gas_eV": {"r²SCAN+rVV10": 2.52, "rev-vdW-DF2": 2.26, "optB88-vdW": 2.59, "HSE06-D3(BJ)": 2.54, "ωB97M-V": 2.56, "spread": "0.33 eV (13%)"}, "vibrations": "calculated", "log10_rate_per_molecule_per_second": {"r²SCAN+rVV10": [-11.2, -6.6, -3.4], "rev-vdW-DF2": [-9.2, -4.9, -2.0], "optB88-vdW": [-10.5, -5.7, -2.6], "HSE06-D3(BJ)": [-10.9, -6.3, -3.2], "ωB97M-V": [-10.9, -6.3, -3.2], "spread": [2.0, 1.7, 1.4]}, "notes_on_the_results": {"doubts": ["Another proposed path, which might be lower, came to nothing in DFT.", "A path with a saddle 0.22 eV lower was passed over, for its poorer product or its other stages.", "The layer is crowded, in that its weakest molecule gains 0.5 eV less than a lone one in r²SCAN+rVV10. Any one molecule's loss can relieve that, so a fast loss may only thin the layer."]}}, "loss_by_H₂": {"equation": "C₄H₁₂NSi* + H₂ → C₄H₁₃NSi + H*", "doubts": ["Some of these results are doubtful; see the notes after them."], "reaction_energy_with_the_by_product_in_the_gas_eV": {"r²SCAN+rVV10": 1.38, "rev-vdW-DF2": 1.21, "optB88-vdW": 1.52, "HSE06-D3(BJ)": 1.34, "ωB97M-V": 1.49, "spread": "0.31 eV (22%)"}, "vibrations": "calculated", "log10_rate_per_molecule_per_second": {"r²SCAN+rVV10": [-27.7, -21.8, -17.7], "rev-vdW-DF2": [-26.4, -20.7, -16.8], "optB88-vdW": [-27.9, -21.9, -17.8], "HSE06-D3(BJ)": [-27.3, -21.4, -17.4], "ωB97M-V": [-30.0, -23.6, -19.2], "spread": [3.6, 2.9, 2.4]}, "notes_on_the_results": {"doubts": ["The layer is crowded, in that its weakest molecule gains 0.5 eV less than a lone one in r²SCAN+rVV10. Any one molecule's loss can relieve that, so a fast loss may only thin the layer."]}}}}, "precursor_on_a_full_layer": {"Cu(111)": "It wasn't calculated, since this layer isn't shown to stay at any of these temperatures, by any of the methods.", "SiO₂": {"cell": "1.45 nm², with 152 atoms in the slab and its layer, 1×1 k-points and a cutoff of 540 eV", "whole_molecule": {"shortest_distances_Å": {"its H to the face's O": 2.48}, "height_of_its_Co_above_the_undisturbed_layer's_highest_heavy_atom_Å": 1.0, "bader_charge_of_the_bound_molecule_e": 0.01, "binding_energy_eV": {"r²SCAN+rVV10": -0.72, "rev-vdW-DF2": -0.69, "optB88-vdW": -0.97, "HSE06-D3(BJ)": -0.76, "spread": "0.28 eV (39%)"}, "vibrations": "estimated", "desorption": {"log10_prefactor_per_second_at_250_C": 16.2, "log10_rate_constant_per_second": {"r²SCAN+rVV10": [8.9, 10.3, 11.3], "rev-vdW-DF2": [9.3, 10.6, 11.5], "optB88-vdW": [5.9, 7.9, 9.2], "HSE06-D3(BJ)": [8.4, 9.9, 10.9], "spread": [3.4, 2.7, 2.3]}}}, "fastest_reaction_by_r²SCAN+rVV10_at_250_C": {"equation": "O–H* + CoCp₂ → O–Co(C₅H₅)* + CpH", "sort": "exchange of its C₅H₅ with the face's O–H", "lengths_at_its_top_Å": {"O–H, parting": 1.22, "H–C, forming": 1.37, "Co–O, forming": 2.09}, "reaction_energy_with_the_by_product_in_the_gas_eV": {"r²SCAN+rVV10": 1.15, "rev-vdW-DF2": 1.28, "optB88-vdW": 0.97, "HSE06-D3(BJ)": 0.84, "spread": "0.44 eV (38%)"}, "desorption_barrier_of_the_by_product_eV": {"r²SCAN+rVV10": 0.75, "rev-vdW-DF2": 0.65, "optB88-vdW": 0.81, "HSE06-D3(BJ)": 0.3, "spread": "0.51 eV (68%)"}, "vibrations": "estimated", "log10_prefactor_per_second_at_250_C": 10.3}}}, "precursor_on_a_layer_with_one_molecule_missing": {"Cu(111)": "It wasn't calculated, since this layer isn't shown to stay at any of these temperatures, by any of the methods.", "SiO₂": {"cell": "1.45 nm², with 135 atoms in the slab and its layer, 1×1 k-points and a cutoff of 540 eV", "whole_molecule": {"shortest_distances_Å": {"its H to the face's O": 2.38}, "height_of_its_Co_above_the_undisturbed_layer's_highest_heavy_atom_Å": -0.3, "bader_charge_of_the_bound_molecule_e": 0.01, "binding_energy_eV": {"r²SCAN+rVV10": -0.67, "rev-vdW-DF2": -0.61, "optB88-vdW": -0.94, "HSE06-D3(BJ)": -0.75, "spread": "0.33 eV (49%)"}, "vibrations": "estimated", "desorption": {"log10_prefactor_per_second_at_250_C": 16.2, "log10_rate_constant_per_second": {"r²SCAN+rVV10": [9.5, 10.8, 11.7], "rev-vdW-DF2": [10.2, 11.3, 12.1], "optB88-vdW": [6.3, 8.2, 9.5], "HSE06-D3(BJ)": [8.5, 10.0, 11.0], "spread": [3.9, 3.1, 2.6]}}}, "notes_on_the_results": {"doubts": ["The search met a form of the layer that lies 0.30 eV below the one that it was given, and its energies count from that."]}}}, "comparison": {"about": "These are calculated steps on ideal slabs, and no forecast of whether or where a film grows, even where the methods agree. A rule that we built on such steps called 22 of 50 published cases of selective deposition rightly (44%), where always saying “no selectivity” gets 25. What follows comes from the same states as the rates above. The precursor's uptake is how often an empty site gains it for at least a second. Where the bound molecule stays that long, every collision is assumed to count, less any that a calculated saddle before that state turns back. Otherwise it's the collisions times the chance of its likeliest reaction that leaves its central atom there. It has a range where a product can fall back or carry that atom off, or where the whole molecule, if it ignored its neighbours, would fill most sites but leaves within a second, as the further step that uses that state up takes a second or no time. Where r²SCAN+rVV10 has a by-product leave within that second, its calculated exit is the further step, and gives no range. By our own criterion the inhibitor stays where a lone molecule takes the layer's form within 100 s at 100 Pa, and then can't return to the gas within a second. A form that loses an H to a metal, or an acidic one to a bare metallic nitride's N or a metal's adsorbed O (whose hop to the metal is assumed), stays instead unless it's over 0.2 eV uphill in free energy, with that H adsorbed or gone as H₂ at 0.1 Pa, and always where we lack the H's energy. The layer is then taken to be complete, unless heat removes one of its molecules, or takes one over the top of a scission on a metal (other than a β hydrogen's), within a second, which may only thin it, and the precursor then has no rate. Nor has it where a form that wouldn't last crosses such a top, or loses one of two fragments other than H, sooner than it returns to the gas. Otherwise, where no form stays the surface is taken to be clean, though a few molecules may still break there, and where only another form does, whose layer wasn't calculated, the precursor has no rate. A layer is full by our own cut-off on what a further molecule gains, and a missing molecule's site is as it was before the inhibitor came. Further bonds, cross-links and reactions of a molecule's leftover ligands are left out, and only a few sorts of loss were searched. A form that has given off a by-product is assumed not to return, though on a hydroxylated oxide it might, by taking a neighbouring OH's proton.", "the_inhibitor's_fate": {"Cu(111)": {"r²SCAN+rVV10": ["has no known fate (its layer's energies and a lone molecule's disagree)", "doesn't stay", "doesn't stay"], "rev-vdW-DF2": ["doesn't stay", "doesn't stay", "doesn't stay"], "optB88-vdW": ["doesn't stay", "doesn't stay", "doesn't stay"]}, "SiO₂": {"r²SCAN+rVV10": ["stays", "stays", "stays"], "rev-vdW-DF2": ["stays", "stays", "stays"], "optB88-vdW": ["stays", "stays", "stays"], "HSE06-D3(BJ)": ["stays", "stays", "stays"], "ωB97M-V": ["stays", "stays", "stays"]}}, "log10_of_the_precursor's_uptake_on_Cu(111)_over_that_on_SiO₂": {"without the inhibitor": {"r²SCAN+rVV10": [2.5, 1.6, 1.2], "rev-vdW-DF2": [6.7, 4.2, 2.6], "optB88-vdW": [2.2, 0.6, -0.5], "spread": [4.5, 3.6, 3.1]}}, "at_250_C": {"the inhibitor": "By r²SCAN+rVV10, on Cu(111) the inhibitor doesn't stay, and on SiO₂ it stays. On SiO₂ one more molecule would still lower the free energy, by up to 0.5 eV, so a real layer may be denser, and may block better. On SiO₂ each of its molecules keeps a reactive group on its Si, whose further reactions are left out.", "without the inhibitor": "By r²SCAN+rVV10, on Cu(111) the precursor is taken up by reacting (CoCp₂ → C₁₀H₉Co* + H*, by C–H scission), at about 10^1 s⁻¹. On Cu(111) that holds only if the H that it loses doesn't return. On SiO₂ the precursor is taken up by reacting (O–H* + CoCp₂ → O–Co(C₅H₅)* + CpH), at about 10^-1 s⁻¹. Its calculated uptake is at least tenfold faster on Cu(111) by r²SCAN+rVV10 and rev-vdW-DF2, but within tenfold on the two by optB88-vdW."}}}